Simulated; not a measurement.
{"formula": "LaAg6Al6", "space_group": "Immm", "property": "relaxed structure and formation energy", "method": {"name": "r²SCAN", "program": "dft", "known_error": "On alloys and other crystals with few anions or none in our tests, it missed measured formation enthalpies by 0.05 eV per atom and volumes by 1.5% on average. Its competing phases and elements may have used any of our builds. Put on one zero, their energies agreed within 0.13 meV per atom in nine of ten, but about one magnetic run in fifty ended in another state."}, "notes": ["A learned potential took the relaxation's first steps, and DFT finished it. No distortion of lower symmetry was looked for, except any that an order of spins or orbitals brings, so the crystal may be unstable against one.", "The hull is built from a list of measured and predicted phases of these elements, in the same method. Most of those were relaxed by a learned potential and then loosely by DFT, which in a few left the potential's cell as it was.", "In our tests the cohesive energies of 22 transition metals missed by 0.4 eV per atom on average, and a compound carries its elements' errors in proportion.", "The states at the Fermi level are averaged over about 0.1 eV.", "A label such as Ag1 counts that element's sites, in the structure's order.", "The formation energy is relative to double hcp La, fcc Ag and fcc Al.", "Our list of phases has no other structure of this formula, so none was compared."], "values": {"formation_energy_eV_per_atom": -0.206, "energy_above_hull_meV_per_atom": 11, "cohesive_energy_eV_per_atom": 3.49, "band_gap_eV": 0.0, "states_at_fermi_level_per_eV_per_atom": 0.29, "unenhanced_sommerfeld_coefficient_mJ_per_K2_per_mol_of_atoms": 0.69, "density_g_per_cm3": 6.77, "volume_Å3_per_atom": 17.88, "magnetic_order": "none", "dimensions_of_bonding": 3, "is_polar": false, "nearest_neighbours_Å": {"Ag–Al": 2.69, "Al–Al": 2.69, "La–Ag": 3.15}, "neighbours": {"La": "8 Ag (2 at 3.15 and 6 at 3.30 Å) and 12 Al (4 at 3.43 and 8 at 3.55 Å)", "Ag1": "6 Al (4 at 2.85 and 2 at 2.87 Å), 7 Ag (1 at 2.86, 2 at 3.15 and 4 at 3.36 Å) and 1 La at 3.15 Å", "Ag2": "6 Al (4 at 2.82 and 2 at 2.83 Å), 7 Ag (1 at 2.84, 2 at 3.02 and 4 at 3.36 Å) and 1 La at 3.30 Å", "Ag3": "6 Al (4 at 2.69 and 2 at 2.87 Å), 4 Ag (2 at 3.02 and 2 at 3.15 Å) and 2 La at 3.30 Å [distorted icosahedron]", "Al1": "4 Al at 2.72 Å, 6 Ag (2 at 2.83 and 4 at 2.87 Å) and 2 La at 3.43 Å [distorted icosahedron]", "Al2": "4 Al (2 at 2.69 and 2 at 2.72 Å), 6 Ag (2 at 2.69, 2 at 2.82 and 2 at 2.85 Å) and 2 La at 3.55 Å [icosahedron]"}, "lowest_mixture_of_other_formulas": [{"formula": "LaAg2Al3", "space_group": "P6/mmm", "share_of_atoms": 0.462, "formation_energy_eV_per_atom": -0.414, "structure_is_from": "Alexandria"}, {"formula": "Ag3Al", "space_group": "R3", "share_of_atoms": 0.41, "formation_energy_eV_per_atom": -0.064, "structure_is_from": "the Materials Project"}, {"formula": "Al", "share_of_atoms": 0.128}], "energy_above_that_mixture_meV_per_atom": 11}, "structure": {"cell": {"a": 5.377, "b": 9.154, "c": 9.442}, "sites": [["La", "2a", 0, 0, 0], ["Ag", "4g", 0, 0.3439, 0], ["Ag", "4i", 0, 0, 0.3495], ["Ag", "4j", 0.5, 0, 0.2029], ["Al", "4h", 0, 0.2672, 0.5], ["Al", "8k", 0.25, 0.25, 0.25]], "relaxed_in": "r²SCAN", "before_relaxation": {"source": "a calculated one from the Alexandria database", "space_group": "Immm", "cell": {"a": 5.432, "b": 9.22, "c": 9.505}, "sites": [["La", "2a", 0, 0, 0], ["Ag", "4g", 0, 0.3431, 0], ["Ag", "4i", 0, 0, 0.3486], ["Ag", "4j", 0.5, 0, 0.2024], ["Al", "4h", 0, 0.2703, 0.5], ["Al", "8k", 0.25, 0.25, 0.25]]}}, "notes_on_the_results": {"notes": ["The relaxed crystal is itself among the listed phases, one from Alexandria.", "No lower state came from starting with parallel spins."]}, "run_times": {"relaxation_and_ground_state": ["The learned potential PET-MAD, first guess at the structure, which DFT may not use (13 atoms): 18 s on 4 vCPUs (AMD EPYC).", "r²SCAN single point, 4 runs (13 atoms): from 11 s (160 k-points, light settings) to 18 s (160 k-points, spin-polarised, light settings) on 4 vCPUs (AMD EPYC), summing to 63 s.", "r²SCAN single point (13 atoms, 384 k-points): 9 s on 16 vCPUs (AMD EPYC).", "r²SCAN relaxation, 2 runs (13 atoms): 11 s (160 k-points, 5 steps) and 22 s (384 k-points, 4 steps) on 16 vCPUs (AMD EPYC).", "r²SCAN single point with band energies (13 atoms, 180 k-points, bands at 182 k-points): 11 s on 16 vCPUs (AMD EPYC).", "Together these used 20 vCPU-minutes."]}}